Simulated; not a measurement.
{"formula": "Ba2LaMoO6", "space_group": "C2/m", "property": "orbital make-up of the electronic states", "method": {"name": "r²SCAN+U (U = 2.7 eV on Mo), with Löwdin's projections of the states", "program": "our DFT code", "known_error": "In our tests on eleven compounds of Cr to Ni, VASP's U, which acts on other orbitals than our DFT code's, gave the d states 1 to 9 points more of the valence edge, in one made the lowest empty state another band's, and moved the d states' centre up by up to 0.4 eV and the anion's p down by up to 0.6 in the five where those were compared, while another choice of orbitals often changes a share by 10 to 60% of itself."}, "notes": ["Our DFT code projects the states on free atoms' orbitals, made orthogonal by Löwdin's method, and our own script averages over energy, so counts and shares are approximate.", "A shell's centre is the mean energy of the middle 80% of its filled states, over all its element's atoms, and its marks are the means around their 10% and 90% points. Its count includes its share of the bonds, so a formally empty shell has one too.", "What a shell has below the lowest energy that is counted, as in the 2s bands of N, O and F, is left out, so its count can be short.", "Energies are from the valence-band top, and states are counted down to −12 eV, or −17 for Ba 5p. A shell may have gaps between its marks, so its centre is a mean and needn't be a level. Weight in a distant band can pull a mark far out, and the centre too.", "The U lowers the filled states of the shell that it acts on and raises the empty ones, so these figures depend on its size.", "The shares of the highest filled and the lowest empty state are means over any states that are degenerate with them. Those within 0.3 eV can differ, since a flatter band nearby can outweigh that state.", "The rest of the states lies in shells that aren't named, such as most elements' outer s, or in no orbital, as between the atoms. Most metals' empty p shells aren't projected on, so their neighbours' counts and shares take in part of that weight.", "The empty d shell of Ba is projected on for the shares, and not for the counts.", "The d shells of Ba and La are wide enough to take in part of the neighbours' states, so their weight in the filled states can be too high.", "The f shell of La is empty in the free atom, so its count is mixed in from other states, and its weight in the filled states depends much on the projection.", "These states are calculated without spin–orbit coupling, which would split Ba 5p.", "The remaining notes are on the crystal's structure and ground state.", "The gap in r²SCAN+U may be too narrow, but a U on Mo or W can also open a gap in a crystal that is really a metal.", "r²SCAN+U can choose the wrong magnetic order, or give one to a crystal that really has none.", "A U can give moments to a compound with one d electron that really has none, as it does the metal SrVO₃, and VO₂, whose ions really pair.", "With a U, an order of the d orbitals can distort a crystal far more than it really does."], "caution": "The crystal's structure or ground state is in some doubt; see the notes after the results.", "structure": {"cell": {"a": 8.47, "b": 8.771, "c": 6.031, "beta": 134.56}, "sites": [["Ba", "4g", 0, 0.2525, 0], ["La", "2c", 0, 0, 0.5], ["Mo", "2d", 0, 0.5, 0.5], ["O", "4h", 0, 0.2688, 0.5], ["O", "4i", 0.2292, 0, 0.3986], ["O", "4i", 0.3213, 0, 0.0408]], "relaxed_in": "r²SCAN+U (U = 2.7 eV on Mo)", "starting_structure": "a guess, made by putting other elements into another crystal's structure, and relaxing or resizing it with learned potentials"}, "values": {"filled_shells": {"Ba 5p": {"electrons_per_atom": 5.9, "centre_eV": -12.39, "lower_mark_eV": -12.6, "upper_mark_eV": -11.8}, "La 5d": {"electrons_per_atom": 1.3, "centre_eV": -3.64, "lower_mark_eV": -5.4, "upper_mark_eV": -2.1}, "La 4f": {"electrons_per_atom": 0.3, "centre_eV": -2.71, "lower_mark_eV": -4.5, "upper_mark_eV": -1.7}, "Mo 4d": {"electrons_per_atom": 3.4, "centre_eV": -4.64, "lower_mark_eV": -5.6, "upper_mark_eV": -0.9}, "O 2p": {"electrons_per_atom": 4.9, "centre_eV": -3.16, "lower_mark_eV": -5.1, "upper_mark_eV": -1.9}}, "shares_within_0.3_eV_of_the_valence_band_top_percent": {"Mo 4d": 47, "O 2p": 40, "Ba 5d": 5, "La 5d": 4, "La 4f": 1, "the rest": 4}, "shares_within_0.3_eV_of_the_conduction_band_bottom_percent": {"Mo 4d": 63, "O 2p": 15, "La 5d": 12, "Ba 5d": 6, "La 4f": 1, "the rest": 3}, "shares_of_the_highest_filled_state_percent": {"Mo 4d": 46, "O 2p": 42, "Ba 5d": 5, "La 4f": 2, "the rest": 5}, "shares_of_the_lowest_empty_state_percent": {"Mo 4d": 62, "La 5d": 16, "O 2p": 13, "Ba 5d": 6, "the rest": 3}}, "ground_state": {"method": "r²SCAN+U", "program": "our DFT code", "energy_above_hull_meV_per_atom": 18, "magnetic_order": "antiferromagnetic"}, "notes_on_the_results": {"notes": ["The highest energy at which Ba 5p holds most of the states is −12.17 eV, and the next band begins 6.00 eV above that.", "The remaining notes are on the crystal's structure and ground state.", "The crystal's relaxation began in space group I4/m with 10 atoms in the primitive cell, and didn't keep that symmetry.", "The electrons with a U may settle in several states, and this is the lowest that a search found in this cell."]}, "run_times": {"this_property": ["Our DFT code, r²SCAN+U single point with density of states, 2 runs (20 atoms, 48 k-points, 567-point k-mesh for the density of states, spin-polarised): 2.2 to 2.5 min each on 16 vCPUs (Intel Xeon).", "Of these, the runs added for the analysis of the shells (methods run: r²SCAN+U) used 41 vCPU-minutes.", "Of these, the runs added for the analysis of the band edges (methods run: r²SCAN+U) used 35 vCPU-minutes.", "A calculation may also rest on runs that weren't added for it."]}}